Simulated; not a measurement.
{"formula": "Co3Ni13", "space_group": "Amm2", "property": "Bader charges", "method": {"name": "r²SCAN, with Bader's analysis of the density", "program": "our DFT code", "known_error": "In our tests on over 100 crystals, our DFT code's and VASP's mean charges of an element differed by 0.01 e in the median, and by about 0.3 e at most, in perchlorates, where our DFT code's match a calculation with all the electrons."}, "notes": ["A Bader charge is not an oxidation state: in a salt it's usually smaller, and in an alloy it also counts how the atoms share the space.", "Our own script averages the atoms' charges, and gives any maximum of the density on a bond between two like atoms of a non-metal or metalloid to those atoms.", "Electrons between the atoms, as in an electride, count as an atom's unless the density has a maximum there.", "The remaining notes are on the crystal's structure and ground state.", "r²SCAN puts the magnetic metals Cr, Fe and Co too low in energy beside many of their compounds, so one that has been made can seem unstable, most of all where that element is among its competing phases.", "r²SCAN can give a metal moments that are too large, or that the real one lacks, and can choose the wrong order."], "structure": {"cell": {"a": 4.92, "b": 8.053, "c": 8.525}, "sites": [["Co", "2a", 0, 0, 0], ["Co", "4c", 0.2481, 0, 0.2486], ["Ni", "2a", 0, 0, 0.4986], ["Ni", "2b", 0.5, 0, 0.0008], ["Ni", "2b", 0.5, 0, 0.4982], ["Ni", "4c", 0.2496, 0, 0.7499], ["Ni", "4d", 0, 0.2487, 0.3342], ["Ni", "4e", 0.5, 0.248, 0.333], ["Ni", "8f", 0.2507, 0.2484, 0.0835]], "relaxed_in": "r²SCAN", "starting_structure": "a calculated one from the Alexandria database"}, "values": {"mean_charges_e": {"Co": 0.18, "Ni": -0.04}, "mean_basin_volumes_Å3": {"Co": 10.3, "Ni": 10.6}}, "ground_state": {"method": "r²SCAN", "program": "our DFT code", "energy_above_hull_meV_per_atom": 38, "magnetic_order": "ferromagnetic"}, "run_times": {"this_property": ["Our DFT code, r²SCAN single point with Bader charges (16 atoms, 504 k-points, spin-polarised): 2.7 min on 16 vCPUs (AMD EPYC)."]}}